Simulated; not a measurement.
{"formula": "CsNaPuO3", "space_group": "P2_1/m", "property": "effective masses", "method": {"name": "r²SCAN without spin–orbit coupling or phonons, as the bare bands' conductivity masses, averaged over each edge's carriers at 300 K", "program": "The DFT code and BoltzTraP2 26.3.1", "known_error": "We have no test on magnets or on bands as narrow as its electrons', whose masses depend strongly on the functional, and whose real carriers often hop as small polarons."}, "notes": ["A carrier's mass is the harmonic mean over directions.", "The distance to the next band is the least at one k-point, among the states within 0.1 eV of the edge.", "A density-of-states mass is that of one band with both spins which would hold as many carriers.", "The moments are held in their order, which a real crystal may have lost at 300 K. Another order, even of nearly the same energy, can halve or double a heavy mass.", "Values are capped at 50 mₑ. A heavier mass is only rough, and the interpolation's noise can make it far too light.", "In reality an actinide's 5f bands are much changed by spin–orbit coupling and by correlation, which are left out, so the figures for any edge that is made of them are only a rough guide.", "Coordinates of k are in the reciprocal axes of the conventional cell.", "The remaining notes are on the crystal's structure and ground state.", "A partly filled 5f shell has several states in r²SCAN, and a calculation can end in one that is up to 0.1 eV per atom above the lowest, with another gap and another ranking of the magnetic orders.", "r²SCAN puts the filled 5f levels of plutonium too high and the empty ones too low, so the real gap may be much wider than r²SCAN's, as it was by 1.5 to 2 eV in our tests of three dioxides.", "With spin–orbit coupling a gap in r²SCAN is usually too narrow, so it needn't be nearer the real one than the gap without.", "r²SCAN can choose the wrong magnetic order, or give one to a crystal that really has none."], "caution": "Some of these results are doubtful; see the notes after them.", "structure": {"cell": {"a": 7.282, "b": 3.643, "c": 9.656, "beta": 109.66}, "sites": [["Cs", "2e", 0.1342, 0.25, 0.1894], ["Na", "2e", 0.8399, 0.25, 0.4508], ["Pu", "2e", 0.3757, 0.25, 0.8355], ["O", "2e", 0.091, 0.25, 0.6753], ["O", "2e", 0.5493, 0.25, 0.2692], ["O", "2e", 0.6714, 0.25, 0.0215]], "relaxed_in": "r²SCAN", "starting_structure": "a calculated one from the Alexandria database"}, "values": {"electron_mass_mₑ": 17, "electron_masses_by_direction_mₑ": {"along b": 6.1, "at 4° from a": "over 50", "at 4° from the normal to the ab plane": "over 50"}, "electron_density_of_states_mass_mₑ": 15, "effective_density_of_conduction_states_at_300_K_per_cm3": 1.5e+21, "conduction_bottom_at": "near k = (0.08, 0.22, 0.36)", "distance_to_the_next_conduction_band_of_its_spin_eV": 0.0, "distance_to_the_conduction_bottom_of_the_other_spin_eV": 0.78, "hole_mass_mₑ": 2.5, "hole_masses_by_direction_mₑ": {"along b": 0.83, "at 2° from a": "over 50", "at 2° from the normal to the ab plane": "over 50"}, "hole_density_of_states_mass_mₑ": 4.3, "effective_density_of_valence_states_at_300_K_per_cm3": 2.3e+20, "valence_top_at": "zone-boundary point k = (0, 0, 0.5)", "distance_to_the_next_valence_band_of_its_spin_eV": 0.18, "distance_to_the_valence_top_of_the_other_spin_eV": 1.96}, "ground_state": {"method": "r²SCAN", "program": "dft", "energy_above_hull_meV_per_atom": 58, "magnetic_order": "ferromagnetic", "kind_of_order_is_decided_in_this_method": false}, "notes_on_the_results": {"notes": ["Electrons, whose edge lies at a point near k = (0.08, 0.22, 0.36): 6.07 mₑ along b, 92 at 4° from a and 220 at 4° from the normal to the ab plane, with a harmonic mean of 16.7. Their density-of-states mass, that of one band with both spins which would hold as many carriers as all their valleys do, is 15.3 mₑ. At the edge's own wavevector, the next band of its spin lies 0.17 eV higher. Among the states within 0.1 eV of the edge, that vertical distance falls to zero. The other spin's edge lies about 0.78 eV higher.", "Holes, whose edge lies at the zone-boundary point k = (0, 0, 0.5): 0.83 mₑ along b, 130 at 2° from a and 1300 at 2° from the normal to the ab plane, with a harmonic mean of 2.47. Their density-of-states mass, that of one band with both spins which would hold as many carriers as all their valleys do, is 4.32 mₑ. At the edge's own wavevector, the next band of its spin lies 0.24 eV lower. Among the states within 0.1 eV of the edge, that vertical distance falls to about 0.18 eV. The other spin's edge lies about 1.96 eV lower.", "HSE06 puts the conduction bottom near k = (0.5, 0.46, 0), so the electrons' masses may differ from these.", "The gap of these bands, 0.94 eV, is well under HSE06's, 2.73, so their edges may be other states than the real ones, or have other shapes.", "The remaining notes are on the crystal's structure and ground state.", "The ground state's moments on plutonium are the spins alone, without the orbital moments that spin–orbit coupling brings. The real moments on plutonium, and their order, may be quite different, or they may vanish.", "The magnetic order is undecided, since the lowest states are too close to rank with confidence."]}, "run_times": {"this_property": ["r²SCAN single point with band energies, 6 runs (12 atoms, 168 k-points, spin-polarised): from 20 s (bands at 2 k-points) to 81 s (bands at 294 k-points) on 16 vCPUs, summing to 5.0 min.", "BoltzTraP2, band interpolation and Boltzmann transport (12 atoms, 8 bands, 582 irreducible k-points): 7 s on 4 vCPUs (Intel Xeon).", "Together these used 80 vCPU-minutes."]}}